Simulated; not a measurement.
{"formula": "BaCuScSe3", "space_group": "Cmcm", "property": "large polarons", "method": {"name": "r²SCAN, by Fröhlich's model and Feynman's solution of it, from the band masses, the Born charges and the vibrations at Γ", "program": "dft", "known_error": "In our tests on six simple semiconductors and halides, the electrons' coupling lay within 20% of the value that follows from measurements in five (listed by Devreese, arXiv:cond-mat/0004497) and was half of it in CuCl (whose measured phonon we took from memory), and holes, edges of d or f bands and compounds of Pb, Bi or Po weren't tested."}, "notes": ["Spin–orbit coupling is left out. Where an edge is made of the levels of Se, other than s levels, it can change that carrier's mass severalfold, and the other values change with the mass.", "Masses are in electron masses, at the polar phonons' energy from each band edge, and α is the Fröhlich coupling. The model leaves out short-range forces, which can trap a carrier whatever its α.", "Here k is in the reciprocal vectors of the cell that is given.", "The remaining notes are on the crystal's structure and ground state.", "r²SCAN puts Cu's and Ag's filled d levels too high, so such a compound's gap is typically 0.6 to 1.1 eV too narrow, and can close."], "caution": "Some of these results are doubtful; see the notes after them.", "values": {"electron_frohlich_coupling": 1.5, "electron_polaron_binding_meV": 40, "electron_polaron_mass_m_e": 0.93, "hole_frohlich_coupling": 1.35, "hole_polaron_binding_meV": 36, "hole_polaron_mass_m_e": 0.68, "mean_longitudinal_polar_phonon_meV": 27}, "structure": {"cell": {"a": 4.061, "b": 13.928, "c": 10.247}, "sites": [["Ba", "4c", 0, 0.2525, 0.25], ["Cu", "4c", 0, 0.5329, 0.25], ["Sc", "4a", 0, 0, 0], ["Se", "4c", 0, 0.9345, 0.25], ["Se", "8f", 0, 0.3709, 0.5532]], "relaxed_in": "r²SCAN", "starting_structure": "a calculated one, made by putting other elements into a structure from the Materials Project or the Crystallography Open Database and relaxing it with the learned potential PET-OMat"}, "ground_state": {"method": "r²SCAN", "program": "dft", "energy_above_hull_meV_per_atom": 0, "magnetic_order": "none"}, "notes_on_the_results": {"notes": ["ε∞ is 7.72 and ε₀ is 18.7, and 1/ε∞ − 1/ε₀, as a mean over directions, is 0.0759. The longitudinal polar modes that screen most lie between 16 and 32 meV.", "Electrons, at the zone-boundary point k = (0, 1, 0): the conductivity mass is 0.68, and α uses ⟨√m⟩² = 0.74. Summed over the polar modes, α is 1.50, and with a mean phonon of 26 meV the length √(ħ/2mω) is 14.0 Å. The polaron is bound by 40.4 meV, and its mass is 0.93. With the band's anisotropy, the coupling is taken to add to the polaron's mass as α = 1.66 would in a round band.", "Holes, at Γ: the conductivity mass is 0.50, and α uses ⟨√m⟩² = 0.60. Summed over the polar modes, α is 1.35, and with a mean phonon of 26 meV the length √(ħ/2mω) is 15.6 Å. The polaron is bound by 36.1 meV, and its mass is 0.68. With the band's anisotropy, the coupling is taken to add to the polaron's mass as α = 1.66 would in a round band. By direction and band, the masses run from about 0.23 to 1.3 or more, so one mass stands for them only roughly.", "With so narrow a calculated gap, ε∞ and a light band's mass can be far off, and the polarons' values with them."]}, "run_times": {"this_property": ["r²SCAN DFPT Γ-point phonons, permittivity and Born charges with their ground state (12 atoms, 96 k-points, further k-points of its own for the field's response): 2.3 min on 16 vCPUs (AMD EPYC).", "r²SCAN single point with band energies, 2 runs (12 atoms, 96 k-points, bands at 56 k-points): 10 s each on 16 vCPUs.", "Together these used 42 vCPU-minutes."]}}